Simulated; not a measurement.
{"material": "monolayer MoSSe (Se side down) on 1T-TaS₂", "family": "contacts to monolayer semiconductors", "design": {"channel": "Se-down-MoSSe", "contact": "1T-TaS2", "face": null}, "system": "monolayer MoSSe (Se side down) on 1T-TaS₂", "channel": "MoSSe (Se side down)", "contact": "1T-TaS₂", "contact_structure": "1T", "contact_face": "(0001)", "method": "One unstrained sheet on a slab of the contact, relaxed in r²SCAN+rVV10 by our DFT code, with 0.1 eV of Gaussian smearing, from a structure that the learned potential PET-MAD had chosen and relaxed. The free sheet's HSE06 band edges, with spin–orbit shifts from r²SCAN in VASP, are placed by the electrostatic potential at the sheet's innermost atoms. The values are the cells' weighted mean.", "check_against_measurements": {"summary": "Against published spectra of 18 monolayers on clean conductors (such as those of Bruix et al.), hole barriers were 0.20 eV off (root mean square, and 0.64 at worst), and the change from one channel to another 0.13 eV off, while three monolayer transistors' electron barriers (Xing et al. and Liu et al.) were 0.16 to 0.63 eV under the calculated ones. The change from one contact to another is much less sure: in those spectra it was 0.23 eV off, no better than predicting no change (0.20), and in devices, mostly of thicker flakes that were calculated as one sheet, it was 0.34 eV off against 0.42, a gain that rests on one laboratory's series, with only 5 of 14 large calculated changes measured at half their size or more. One more measured contact gave no result, as its relaxation didn't settle. A later comparison, with one spectrum each of MoSSe, WSSe, PtTe₂, phosphorene, arsenene and PbI₂ (such as that of Sakano et al.), was worse: their hole barriers were 0.38 eV off (0.73 for phosphorene), and a change of channel 0.41 eV, against 0.73 for predicting none. Beyond those, only the dichalcogenides of Mo and W, PtSe₂, InSe and GaSe were compared. The other properties, the metallic compounds and most of the other contacts weren't.", "properties": {"electron barrier": {"bar": "missed, with an error of 0.23 eV in a change of contact in spectra, against 0.20 for predicting no change, though it met the bar in devices and, over all the spectra, for a change of channel", "least_change_taken_as_resolved": "0.45 eV"}, "hole barrier": {"bar": "missed, with an error of 0.23 eV in a change of contact in spectra, against 0.20 for predicting no change, though it met the bar in devices and, over all the spectra, for a change of channel", "least_change_taken_as_resolved": "0.45 eV"}}, "failed": {"a barrier's change between two contacts, against spectra": "an error in a change of 0.23 eV, against a bar of 0.40 and 0.20 for predicting no change, though it beat that against devices"}}, "limits": "This is an ideal, clean and static contact to an undoped sheet, unlike a metal that is evaporated straight onto one. The free sheet's edges are moved rigidly, which leaves out the contact's screening of the gap and the mixing of their states. Barriers read from transistors can be far lower. Only pure Fe, Co and Ni have spin, and no charge density wave is looked for, though a contact's free top layer can relax into one. The sheet can shift one thin slab's work function by up to about 0.3 eV.", "notes": ["its edges are moved with the potential at its middle, so once carriers enter a band that lies on one side, the barriers can be off by about 0.3 eV"], "definitions": "The electron barrier is the sheet's conduction edge less the Fermi level, and the hole barrier the Fermi level less its valence edge. The spacing is between the two facing planes of atoms. The work of separation parts the two without letting either relax.", "free_sheet": {"structure": "Janus 2H", "lattice_A": [3.237, 3.237], "ionisation_energy_eV": 5.588, "electron_affinity_eV": 3.641}, "values": {"electron_barrier_eV": 1.43, "hole_barrier_eV": 0.517, "work_function_of_slab_underside_eV": 5.187, "vacuum_level_change_on_adding_sheet_eV": 0.627, "rigid_work_of_separation_J_per_m2": 0.313, "spacing_between_outer_planes_A": 3.33}, "cells": [{"contact_thickness": "2 layers", "contact_strains": [0.001, 0.001], "area_A2": 117.94, "weight": 1, "values": {"electron_barrier_eV": 1.43, "hole_barrier_eV": 0.517, "work_function_of_slab_underside_eV": 5.187, "vacuum_level_change_on_adding_sheet_eV": 0.627, "rigid_work_of_separation_J_per_m2": 0.313, "spacing_between_outer_planes_A": 3.33}, "largest_force_eV_per_A": 0.026, "structure_from_learned_potential": {"cell_A": [[-3.237, 11.212, 0.0], [-8.092, -8.409, 0.0], [0.0, 0.0, 29.915]], "symbols": ["Mo", "S", "Se", "Mo", "S", "Se", "Mo", "S", "Se", "Mo", "S", "Se", "Mo", "S", "Se", "Mo", "S", "Se", "Mo", "S", "Se", "Mo", "S", "Se", "Mo", "S", "Se", "Mo", "S", "Se", "Mo", "S", "Se", "Mo", "S", "Se", "Mo", "S", "Se", "S", "S", "S", "S", "S", "S", "S", "S", "S", "S", "S", "S", "Ta", "Ta", "Ta", "Ta", "Ta", "Ta", "Ta", "Ta", "Ta", "Ta", "Ta", "Ta", "S", "S", "S", "S", "S", "S", "S", "S", "S", "S", "S", "S", "S", "S", "S", "S", "S", "S", "S", "S", "S", "S", "S", "S", "Ta", "Ta", "Ta", "Ta", "Ta", "Ta", "Ta", "Ta", "Ta", "Ta", "Ta", "Ta", "S", "S", "S", "S", "S", "S", "S", "S", "S", "S", "S", "S"], "positions_A": [[-9.027, 3.35, 21.381], [-9.032, 5.22, 22.911], [-9.028, 5.222, 19.697], [-10.648, 6.154, 21.381], [-10.65, 8.022, 22.911], [-10.65, 8.022, 19.697], [-12.269, 8.952, 21.384], [-12.264, 10.823, 22.912], [-12.268, 10.817, 19.702], [-7.415, 6.157, 21.382], [-7.416, 8.026, 22.912], [-7.411, 8.032, 19.7], [-9.032, 8.959, 21.381], [-9.03, 10.828, 22.908], [-9.027, 10.825, 19.694], [-10.647, 11.757, 21.377], [-10.647, 13.627, 22.907], [-10.649, 13.625, 19.694], [-5.794, 8.961, 21.386], [-5.796, 10.832, 22.911], [-5.783, 10.83, 19.7], [-7.412, 11.763, 21.376], [-7.416, 13.63, 22.906], [-7.41, 13.632, 19.693], [-9.032, 14.562, 21.375], [-9.036, 16.429, 22.91], [-9.036, 16.438, 19.698], [-2.555, 8.954, 21.387], [-2.554, 10.826, 22.913], [-2.549, 10.82, 19.702], [-4.171, 11.762, 21.384], [-4.176, 13.631, 22.911], [-4.17, 13.628, 19.697], [-5.795, 14.562, 21.38], [-5.798, 16.428, 22.912], [-5.8, 16.431, 19.7], [-7.416, 17.365, 21.385], [-7.415, 19.234, 22.915], [-7.412, 19.237, 19.708], [-0.099, 0.074, 16.22], [-1.547, 5.664, 16.233], [-2.452, 2.39, 16.226], [-3.289, -0.97, 16.224], [-4.075, -4.286, 16.231], [-4.065, 7.957, 16.102], [-4.811, 4.683, 16.227], [-5.686, 1.416, 16.34], [-6.457, -1.868, 16.238], [-7.306, -5.117, 16.373], [-8.147, 3.733, 16.228], [-8.949, 0.54, 16.226], [-2.145, 0.548, 14.739], [-3.345, 5.988, 14.714], [-4.41, 2.733, 14.716], [-5.187, -0.352, 14.717], [-6.025, -3.847, 14.722], [-6.136, 8.329, 14.712], [-6.698, 4.92, 14.746], [-7.466, 1.859, 14.717], [-8.207, -1.215, 14.744], [-9.033, -4.638, 14.716], [-10.091, 4.367, 14.719], [-10.81, 1.144, 14.708], [-4.668, 9.829, 13.287], [-2.946, 4.201, 13.216], [-3.838, 0.957, 13.112], [-4.647, -2.343, 13.21], [-8.602, 5.573, 13.226], [-5.386, 6.503, 13.293], [-6.208, 3.25, 13.116], [-7.006, 0.051, 13.111], [-7.816, -3.182, 13.215], [-8.72, -6.534, 13.216], [-9.463, 2.404, 13.221], [-10.233, -0.868, 13.287], [0.0, 0.0, 10.026], [-1.618, 5.606, 10.026], [-2.428, 2.336, 10.026], [-3.237, -0.934, 10.026], [-4.046, -4.204, 10.026], [-4.046, 7.942, 10.026], [-4.855, 4.672, 10.026], [-5.664, 1.402, 10.026], [-6.473, -1.869, 10.026], [-7.282, -5.139, 10.026], [-8.092, 3.737, 10.026], [-8.901, 0.467, 10.026], [-1.888, 0.467, 8.517], [-3.506, 6.073, 8.517], [-4.316, 2.803, 8.517], [-5.125, -0.467, 8.517], [-5.934, -3.737, 8.517], [-5.934, 8.409, 8.517], [-6.743, 5.139, 8.517], [-7.552, 1.869, 8.517], [-8.361, -1.402, 8.517], [-9.17, -4.672, 8.517], [-9.98, 4.204, 8.517], [-10.789, 0.934, 8.517], [-4.585, 9.811, 7.0], [-2.967, 4.204, 7.0], [-3.776, 0.934, 7.0], [-4.585, -2.336, 7.0], [-8.631, 5.606, 7.0], [-5.394, 6.54, 7.0], [-6.204, 3.27, 7.0], [-7.013, 0.0, 7.0], [-7.822, -3.27, 7.0], [-8.631, -6.54, 7.0], [-9.44, 2.336, 7.0], [-10.249, -0.934, 7.0]]}, "structure_after_dft": {"cell_A": [[-3.237, 11.212, 0.0], [-8.092, -8.409, 0.0], [0.0, 0.0, 29.915]], "symbols": ["Mo", "S", "Se", "Mo", "S", "Se", "Mo", "S", "Se", "Mo", "S", "Se", "Mo", "S", "Se", "Mo", "S", "Se", "Mo", "S", "Se", "Mo", "S", "Se", "Mo", "S", "Se", "Mo", "S", "Se", "Mo", "S", "Se", "Mo", "S", "Se", "Mo", "S", "Se", "S", "S", "S", "S", "S", "S", "S", "S", "S", "S", "S", "S", "Ta", "Ta", "Ta", "Ta", "Ta", "Ta", "Ta", "Ta", "Ta", "Ta", "Ta", "Ta", "S", "S", "S", "S", "S", "S", "S", "S", "S", "S", "S", "S", "S", "S", "S", "S", "S", "S", "S", "S", "S", "S", "S", "S", "Ta", "Ta", "Ta", "Ta", "Ta", "Ta", "Ta", "Ta", "Ta", "Ta", "Ta", "Ta", "S", "S", "S", "S", "S", "S", "S", "S", "S", "S", "S", "S"], "positions_A": [[-9.004, 3.349, 21.233], [-9.01, 5.219, 22.756], [-9.007, 5.219, 19.537], [-10.626, 6.152, 21.232], [-10.63, 8.019, 22.757], [-10.634, 8.02, 19.541], [-12.252, 8.947, 21.237], [-12.242, 10.818, 22.761], [-12.253, 10.811, 19.551], [-7.396, 6.158, 21.234], [-7.399, 8.026, 22.76], [-7.393, 8.035, 19.547], [-9.015, 8.96, 21.233], [-9.01, 10.828, 22.755], [-9.008, 10.826, 19.539], [-10.629, 11.756, 21.23], [-10.625, 13.625, 22.753], [-10.629, 13.623, 19.535], [-5.775, 8.961, 21.244], [-5.773, 10.832, 22.762], [-5.761, 10.83, 19.554], [-7.391, 11.762, 21.232], [-7.396, 13.628, 22.754], [-7.391, 13.629, 19.536], [-9.012, 14.562, 21.227], [-9.019, 16.427, 22.758], [-9.019, 16.439, 19.544], [-2.535, 8.951, 21.245], [-2.528, 10.825, 22.763], [-2.528, 10.816, 19.553], [-4.147, 11.76, 21.241], [-4.152, 13.63, 22.758], [-4.149, 13.624, 19.542], [-5.774, 14.557, 21.234], [-5.779, 16.423, 22.761], [-5.787, 16.425, 19.55], [-7.399, 17.363, 21.242], [-7.395, 19.232, 22.768], [-7.395, 19.235, 19.56], [-0.017, 0.054, 16.169], [-1.535, 5.658, 16.271], [-2.405, 2.386, 16.234], [-3.259, -0.889, 16.23], [-4.046, -4.205, 16.191], [-4.051, 7.955, 16.083], [-4.802, 4.684, 16.18], [-5.629, 1.421, 16.278], [-6.45, -1.834, 16.304], [-7.257, -5.063, 16.318], [-8.103, 3.732, 16.129], [-8.894, 0.498, 16.198], [-1.99, 0.551, 14.694], [-3.301, 5.989, 14.697], [-4.266, 2.727, 14.7], [-5.207, -0.465, 14.699], [-5.996, -3.644, 14.718], [-6.103, 8.51, 14.694], [-6.702, 5.092, 14.705], [-7.422, 1.736, 14.692], [-8.25, -1.381, 14.698], [-9.091, -4.611, 14.705], [-10.097, 4.418, 14.708], [-10.769, 1.003, 14.682], [-4.608, 9.834, 13.218], [-2.945, 4.181, 13.167], [-3.805, 0.921, 13.141], [-4.632, -2.321, 13.126], [-8.622, 5.65, 13.222], [-5.361, 6.56, 13.283], [-6.191, 3.264, 13.187], [-7.021, -0.004, 13.078], [-7.82, -3.237, 13.135], [-8.668, -6.515, 13.153], [-9.42, 2.403, 13.264], [-10.217, -0.906, 13.199], [0.0, 0.0, 10.241], [-1.618, 5.606, 10.241], [-2.428, 2.336, 10.241], [-3.237, -0.934, 10.241], [-4.046, -4.204, 10.241], [-4.046, 7.942, 10.241], [-4.855, 4.672, 10.241], [-5.664, 1.402, 10.241], [-6.473, -1.869, 10.241], [-7.282, -5.139, 10.241], [-8.092, 3.737, 10.241], [-8.901, 0.467, 10.241], [-1.888, 0.467, 8.726], [-3.506, 6.073, 8.726], [-4.316, 2.803, 8.726], [-5.125, -0.467, 8.726], [-5.934, -3.737, 8.726], [-5.934, 8.409, 8.726], [-6.743, 5.139, 8.726], [-7.552, 1.869, 8.726], [-8.361, -1.402, 8.726], [-9.17, -4.672, 8.726], [-9.98, 4.204, 8.726], [-10.789, 0.934, 8.726], [-4.585, 9.811, 7.206], [-2.967, 4.204, 7.206], [-3.776, 0.934, 7.206], [-4.585, -2.336, 7.206], [-8.631, 5.606, 7.206], [-5.394, 6.54, 7.206], [-6.204, 3.27, 7.206], [-7.013, 0.0, 7.206], [-7.822, -3.27, 7.206], [-8.631, -6.54, 7.206], [-9.44, 2.336, 7.206], [-10.249, -0.934, 7.206]]}}], "notes_on_the_results": {"notes": ["the contact's top layer has distorted, by up to 0.23 Å, as in a charge density wave that fits this cell or by the sheet's pull, while the slab's bottom was held flat, so the barriers and the step in the vacuum level include any change that this makes in the contact", "the sheet is polar, so its ionisation energy and affinity are those of the side that faces the contact; on the free sheet's far side the vacuum level differs from that side's by +0.74 eV, in r²SCAN"]}, "run_times": ["starting structure from the learned potential PET-MAD (111 atoms): 93 s on 16 vCPUs (AMD EPYC).", "r²SCAN+rVV10 relaxation in our DFT code (111 atoms): 1,470 s on 60 vCPUs (Intel Xeon).", "r²SCAN+rVV10 single point in our DFT code (111 atoms): 109 s on 60 vCPUs (AMD EPYC).", "r²SCAN+rVV10 single points on the whole and its two parts in our DFT code (111 atoms): 245 s on 60 vCPUs (Intel Xeon)."]}